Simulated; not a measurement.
{"formula": "CaPbCoF6", "space_group": "P-31c", "property": "magnetic ground state among collinear orders", "method": {"name": "r²SCAN+U (U = 2.3 eV on Co)", "program": "dft", "known_error": "On oxides and halides with a U in our tests, it told rightly whether a magnet has a net moment or is an antiferromagnet in 158 of 184, missed measured ordered moments by 0.3 μB on average, and gave an order to 10 of 11 that really have none. Its competing phases and elements may have used any of our builds. Put on one zero, their energies agreed within 0.13 meV per atom in nine of ten, but about one magnetic run in fifty ended in another state."}, "notes": ["The moments are spins alone, and a site's is that within a sphere whose radius is about 0.4 of its atom's shortest bond.", "The values with spin–orbit coupling rest on a further run, with no atom moved and the spins started along c. All the others leave it out.", "In our tests on five chlorides and bromides, the gap in r²SCAN with a U was up to 1.5 eV too narrow. We have tested no fluoride, whose gap may be several eV too narrow.", "With spin–orbit coupling a gap in r²SCAN+U is usually too narrow, so it needn't be nearer the real one than the gap without."], "caution": "Some of these results are doubtful; see the notes after them.", "structure": {"cell": {"a": 5.694, "c": 10.129}, "sites": [["Ca", "2c", "1/3", "2/3", 0.25], ["Pb", "2b", 0, 0, 0], ["Co", "2d", "2/3", "1/3", 0.25], ["F", "12i", 0.0263, 0.3684, 0.6402]], "relaxed_in": "r²SCAN+U (U = 2.3 eV on Co)", "starting_structure": "a calculated one from the Alexandria database"}, "values": {"magnetic_order": "antiferromagnetic", "kind_of_order_is_decided_in_this_method": false, "net_moment_μB_per_formula_unit": 0.0, "site_moments_μB": {"Co": [2.65, -2.65]}, "with_spin_orbit": {"sizes_of_spin_moments_μB": {"Co": 2.65}}, "without_it_on_the_same_k_points": {"sizes_of_spin_moments_μB": {"Co": 2.65}}, "list_of_orders": [{"order": "spins opposed in 2/3 of the Co–Co pairs at 5.69 Å and 1/3 at 6.04 Å", "energy_meV_per_magnetic_atom": -0.3}, {"order": "the ground state's order (spins opposed in none of the Co–Co pairs at 5.69 Å and all at 6.04 Å)", "energy_meV_per_magnetic_atom": -0.2}, {"order": "spins opposed in 2/3 of the Co–Co pairs at 5.69 Å and half at 6.04 Å", "energy_meV_per_magnetic_atom": -0.2}, {"order": "spins opposed in none of the Co–Co pairs at 5.69 Å and half at 6.04 Å", "energy_meV_per_magnetic_atom": -0.1}, {"order": "parallel spins", "energy_meV_per_magnetic_atom": 0}]}, "ground_state": {"method": "r²SCAN+U", "program": "dft", "energy_above_hull_meV_per_atom": 67}, "notes_on_the_results": {"notes": ["By their coarse meshes of k-points, the list's energies can be several meV off.", "The lowest orders that were compared lie within 1 meV per magnetic atom of each other, so in this method the crystal would order only below about 10 K, if at all, unless other pairs of spins couple more strongly.", "The magnetic order is undecided, since the lowest states are too close to rank with confidence. One of them has a net moment of 3.0 μB per formula unit, and the values are for another. Spins are parallel out to 5.69 Å, and opposed in all of the Co–Co pairs at 6.04 Å and in all at 8.30 Å. The spins form alternating (001) layers, 5.1 Å apart.", "This is the lowest state found from seven collinear starts. The list's distances and energies, per Co, are from rougher runs with fewer k-points, on the structure relaxed from parallel spins. With the full k-points, and relaxed only where that promised a gain, this state lies 0.2 meV per Co below parallel spins. Relaxing this order promised next to no gain, so its structure is the one to which the parallel start relaxed. The order that is lowest in the list has no final run to set against this one, so the pattern of the opposed spins is in doubt. The gap depends on the order: in r²SCAN+U and on the same k-points, another state, with a net moment of 3.0 μB per formula unit, has a gap that is 0.08 eV narrower. The list leaves out further states, from −0.1 up.", "The electrons with a U may settle in several states, and this is the lowest that a search found in this cell."]}}